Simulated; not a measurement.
{"formula": "Ca2V3O8", "space_group": "C2/m", "property": "vacancy", "of": {"defect": "V vacancy", "site": ["V", "4h", 0, 0.2707, 0.5], "charge": 0}, "method": {"name": "r²SCAN+U (U = 1 eV on V) supercell, relaxed in a fixed cell", "program": "dft", "known_error": ""}, "notes": ["It is in a ferromagnetic supercell of 104 atoms that repeats every 11.5 Å.", "With a U, the energy of elemental V has a shift that is fitted to measured formation enthalpies.", "In the compound the chemical potential of V is at most its element's, and wherever it is lower, the vacancy costs less by as much.", "Only the neutral defect was calculated, though in a crystal with a gap a charged one may cost less.", "An element's sites are numbered in the order in which the structure lists them.", "The remaining notes are on the crystal's structure and ground state.", "r²SCAN+U can choose the wrong magnetic order, or give one to a crystal that really has none.", "A U can give moments to a compound with one d electron that really has none, as it does the metal SrVO₃, and VO₂, whose ions really pair."], "caution": "The crystal's structure or ground state is in some doubt; see the notes after the results.", "values": {"formation_energy_with_its_atom_put_in_its_element_eV": 4.33, "element_as": "V's fitted energy", "change_of_net_moment_muB": -5.0}, "structure": {"cell": {"a": 11.136, "b": 6.189, "c": 4.872, "beta": 111.26}, "sites": [["Ca", "4i", 0.2758, 0, 0.8403], ["V", "2a", 0, 0, 0], ["V", "4h", 0, 0.2707, 0.5], ["O", "4i", 0.0996, 0, 0.3934], ["O", "4i", 0.3975, 0, 0.5455], ["O", "8j", 0.1039, 0.2183, 0.8866]], "relaxed_in": "r²SCAN+U (U = 1 eV on V)", "starting_structure": "a calculated one from the Materials Project"}, "ground_state": {"method": "r²SCAN+U", "program": "dft", "energy_above_hull_meV_per_atom": 23, "magnetic_order": "ferromagnetic", "kind_of_order_is_decided_in_this_method": false}, "notes_on_the_results": {"notes": ["Of the sites that DFT relaxed, the cheapest is V2.", "Relaxing moves the nearest atoms: 6 O by 0.15 to 0.33 Å outwards. The distances that shorten by 0.4 Å or more, to under 3.6 Å, are 2 O–O from 3.11 to 2.68 Å.", "The crystal's gap in r²SCAN+U is 0.96 eV, and the vacancy leaves no level deep in it, and no free electrons or holes.", "If V's charge in the crystal is +4, as was assumed, its vacancy leaves four holes. A U can hold them on single atoms, so relaxations were started with them on chosen atoms, and with none chosen. In the lowest, they go mainly to 1 V at 2.8 Å, 2 V at 3.0 Å and 1 V at 3.4 Å from the empty site. The moment within those atoms' spheres is 0.0 μB, against 0.8 in the crystal. Of the three starts, two ended in that state. The start on 1 V at 2.8 Å, 2 V at 3.0 Å and 1 V at 4.9 Å ended with them on 1 V at 2.8 Å, 2 V at 3.0 Å and 1 V at 4.9 Å, 0.03 eV higher. No start put a lone hole on a single anion. Other placements may be lower.", "A learned potential (PET-OMat) gave DFT its first guess, and found no other low minimum by pushing the atoms around this vacancy. Five further starting structures for DFT, on one of the sites, had a new bond or two between the vacancy's anions, or one anion moved into the empty site. Those gave no clearly lower form. Also relaxed: V2 from a starting structure with an anion in the empty site, 0.13 eV higher (its largest move is O's 0.33 Å); V2 from a starting structure with bonded anions, 3.51 eV higher (its largest move is O's 1.03 Å and its shortest new contact is O–O at 1.45 Å); V2 from a starting structure with bonded anions, 3.58 eV higher (its largest move is O's 0.66 Å and its shortest new contact is O–O at 1.47 Å). A further site was relaxed only with that potential, which puts V1 higher, though it can misrank them.", "The remaining notes are on the crystal's structure and ground state.", "The magnetic order is undecided, since the lowest states are too close to rank with confidence.", "The gap depends on the order: in r²SCAN+U and on the same k-points, another state, with opposed spins and no net moment, has a gap that is 0.08 eV wider."]}, "run_times": {"this_property": ["The learned potential PET-OMat, relaxations of a supercell with a vacancy (103 atoms, 2 defect positions): 1.7 min on 16 vCPUs (AMD EPYC).", "r²SCAN+U relaxation in a fixed cell, 3 runs (2×2×2 k-mesh, spin-polarised): from 2.5 min (104 atoms, 6 steps) to 4.7 min (103 atoms, 13 steps) on 16 vCPUs (Intel Xeon), summing to 9.7 min.", "r²SCAN+U relaxation in a fixed cell (103 atoms, 2×2×2 k-mesh, spin-polarised, 9 steps): 11 s on one H100 GPU.", "r²SCAN+U single point, 2 runs (13 atoms, spin-polarised): 18 s (256 k-points) and 24 s (64 k-points) on 4 vCPUs (Intel Xeon 6975P-C).", "r²SCAN+U single point (103 atoms, 32 k-points, spin-polarised): 3.5 min on 16 vCPUs (Intel Xeon).", "r²SCAN+U single point (103 atoms, 32 k-points, spin-polarised): 8 s on one H100 GPU.", "r²SCAN+U relaxation in a fixed cell, 17 runs (103 atoms, 2×2×2 k-mesh, spin-polarised): from 2.6 min (9 steps) to 14 min (20 steps) on 16 vCPUs (AMD EPYC), summing to 2.5 h.", "r²SCAN+U single point, 2 runs (103 atoms, 32 k-points, spin-polarised): 4.8 min each on 16 vCPUs (AMD EPYC).", "Together these used 47 vCPU-hours and 20 s of an H100.", "Its runs, timed or not, include those on the perfect crystal, but not any shared ones behind its element's energy."]}}